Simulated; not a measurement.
{"formula": "Mn2AlCr3Se8", "space_group": "R-3m", "property": "lattice thermal conductivity", "of": {"temperature_K": 300}, "method": {"name": "the phonons' Boltzmann equation with three-phonon, four-phonon and isotope scattering but none by spins, and wave-like tunnelling between branches, on forces from r²SCAN", "program": "The DFT code, phono3py 4.13 and FourPhonon 1.3, with our own scripts for the force constants", "known_error": "In our test of r²SCAN near 300 K on 44 crystals that are bonded in three dimensions, it lay typically 13% above single crystals' measured values and 50% above polycrystals', and one in ten was off by a factor of 2. None of those was a metal or a magnet, or held hydrogen."}, "notes": ["The crystal is taken as perfectly ordered, and any mixing of its elements on one kind of site, as in a solid solution, would usually lower the conductivity, and greatly if their masses differ widely.", "The conductivity is a mean over directions, for the perfect lattice as it is at 0 K, whether or not that survives to this temperature.", "The force constants were fitted to the forces in 86 randomly displaced supercells, with Born charges found by perturbation theory with PBEsol+U, on the crystal as relaxed in that, with a U of 2.8 eV on Cr and 3.9 eV on Mn.", "The forces are those of the ferromagnetic state that was calculated, at 0 K. Heat that the spins carry is left out, and so is their scattering of phonons. That scattering would lower the lattice's part, above all where the spins are disordered. In our test at 300 K, MnF₂, MnO and MnTe, and NiO and Fe₂O₃ with a U, came out at 0.7 to 1.4 times their measured conductivities, but Cr₂O₃ at 3.4 times.", "The strongest bonds set the cubic forces' share, which says little of a loosely held atom.", "The carriers' medians are weighted by the heat that each mode carries, and that of the free path needn't be the product of the other two. These medians follow whichever modes still carry the heat, so more scattering can raise them.", "Branches are counted from the lowest at each wavevector.", "The phonons' mesh has 729 wavevectors, and a listed mode's share of the heat is that of all its equivalent wavevectors together. The modes nearest Γ also stand for the longer waves that the mesh misses, so their shares, and those of the lowest frequencies, depend on the mesh.", "Tunnelling between branches is in the conductivity, and is left out of the shares of the heat and of the medians.", "An element's sites are numbered in the order in which the structure lists them.", "The heat capacity and the diffusivity too are the vibrations' alone.", "Wavevectors q are in the reciprocal axes of the conventional cell.", "The remaining notes are on the crystal's structure and ground state.", "r²SCAN can choose the wrong magnetic order, or give one to a crystal that really has none."], "caution": "The crystal's structure or ground state is in some doubt; see the notes after the results.", "values": {"conductivity_W_per_m_K": 9.6, "conductivity_by_axis_W_per_m_K": {"a": 9.8, "b": 9.8, "c": 9.3}, "isotopically_pure_conductivity_W_per_m_K": 9.9, "conductivity_in_100_nm_grains_W_per_m_K": 4.8, "conductivity_by_axis_within_one_100_nm_grain_W_per_m_K": {"a": 4.8, "b": 4.8, "c": 4.7}, "frequency_below_which_heat_is_carried_in_100_nm_grains_cm-1": {"50%": 62, "90%": 137}, "percent_of_heat_by_the_lowest_three_branches_in_100_nm_grains": 64, "lattice_thermal_diffusivity_mm2_per_s": 5.4, "isochoric_heat_capacity_MJ_per_m3_K": 1.78, "heat_carriers": {"median_free_path_nm": 100, "median_speed_km_per_s": 2.4, "median_lifetime_ps": 37, "percent_of_heat_capacity_that_carries_half_the_heat": 1.0}, "frequency_below_which_heat_is_carried_cm-1": {"50%": 48, "90%": 111}, "percent_of_heat_by_frequency_cm-1": {"0 to 20": 9, "20 to 40": 31, "40 to 60": 25, "60 to 80": 14, "80 to 100": 7, "100 to 120": 5, "120 to 140": 3, "over 140": 5}, "percent_of_heat_by_branch": {"1": 21, "2": 34, "3": 25, "4": 1, "5": 3, "6": 4, "7 to 42": 13}, "modes_that_carry_the_most_heat": [{"branch": 3, "at": "q = (1/9, 0, 0)", "equivalent_wavevectors": 6, "frequency_cm-1": 27, "speed_km_per_s": 4.8, "lifetime_ps": 120, "percent_of_heat": 5.8}, {"branch": 2, "at": "q = (1/9, 0, 0)", "equivalent_wavevectors": 6, "frequency_cm-1": 14, "speed_km_per_s": 2.5, "lifetime_ps": 340, "percent_of_heat": 4.4}, {"branch": 3, "at": "q = (0, 0, 1/3)", "equivalent_wavevectors": 2, "frequency_cm-1": 30, "speed_km_per_s": 4.9, "lifetime_ps": 120, "percent_of_heat": 2.5}, {"branch": 1, "at": "q = (1/9, 0, 0)", "equivalent_wavevectors": 6, "frequency_cm-1": 13, "speed_km_per_s": 2.4, "lifetime_ps": 200, "percent_of_heat": 2.3}, {"branch": 3, "at": "q = (1/9, 0, 1/3)", "equivalent_wavevectors": 6, "frequency_cm-1": 40, "speed_km_per_s": 4.6, "lifetime_ps": 54, "percent_of_heat": 2.2}, {"branch": 3, "at": "q = (1/9, 1/9, 1/3)", "equivalent_wavevectors": 12, "frequency_cm-1": 53, "speed_km_per_s": 4.4, "lifetime_ps": 37, "percent_of_heat": 2.1}, {"branch": 3, "at": "q = (1/9, 1/9, 0)", "equivalent_wavevectors": 6, "frequency_cm-1": 46, "speed_km_per_s": 4.5, "lifetime_ps": 64, "percent_of_heat": 2.0}, {"branch": 1, "at": "q = (0, 1/9, 1/3)", "equivalent_wavevectors": 6, "frequency_cm-1": 22, "speed_km_per_s": 2.7, "lifetime_ps": 130, "percent_of_heat": 1.8}], "heat_capacity_weighted_anharmonic_linewidth_percent_of_frequency": 0.7, "cubic_forces_at_classical_thermal_displacements_percent_of_harmonic": 18, "four_phonon_percent_of_heat_carrying_phonons_scattering": 5, "tunnelling_percent_of_conductivity": 2}, "structure": {"cell": {"a": 7.558, "c": 18.407}, "sites": [["Mn", "6c", 0, 0, 0.3757], ["Al", "3a", 0, 0, 0], ["Cr", "9d", 0.5, 0, 0.5], ["Se", "6c", 0, 0, 0.2395], ["Se", "18h", 0.1523, 0.8477, 0.0868]], "relaxed_in": "r²SCAN", "starting_structure": "a calculated one, made by putting other elements into a structure from the Materials Project or the Crystallography Open Database and relaxing it with the learned potential PET-OMat"}, "ground_state": {"method": "r²SCAN", "program": "dft", "energy_above_hull_meV_per_atom": 7, "magnetic_order": "ferromagnetic"}, "notes_on_the_results": {"notes": ["The conductivity would be 5% higher without four-phonon scattering, and 1% lower in the relaxation-time approximation.", "Our own correction for the longest sound waves, which phono3py's mesh samples poorly, gives 12% of the conductivity.", "The grains' walls are taken to scatter every phonon. The conductivity in grains includes 0.17 W/(m K) of tunnelling, which was calculated again with the walls' scattering added to the modes' widths. The values by axis within one grain include tunnelling.", "By the fitted force constants, the lowest optical mode at Γ is 92 cm⁻¹, with 75% of its kinetic energy on Se (45% on Se2 and 30% on Se1) and 17% on Cr; and the lowest mode of the waves that double the cell, at q = (0, 0, 3/2), is 47 cm⁻¹, moving the atoms mostly perpendicular to c, with 69% of its kinetic energy on Se (45% on Se2 and 25% on Se1) and 23% on Cr. A mode can be low because its atoms are heavy, so these shares needn't show which atom is held most loosely.", "A separate calculation of its harmonic spectrum, by frozen waves, found no imaginary mode at its own wavevectors.", "The remaining notes are on the crystal's structure and ground state.", "The gap depends on the magnetic order: on the k-points of the final runs in r²SCAN, an order with opposed spins at +2.7 meV per Mn or Cr atom has a gap about 0.4 eV wider than the given order's.", "Without a U, the gap in r²SCAN of a compound with moments on an open d shell can be several times too narrow."]}, "run_times": {"this_property": ["Drawing of randomly displaced supercells: 1 s on 4 vCPUs (Intel Xeon).", "r²SCAN single point, 90 runs (spin-polarised): from 19 s (42 atoms, 9 k-points) to 2.7 min (70 atoms, 18 k-points) on 16 vCPUs (AMD EPYC), summing to 73 min.", "PBEsol+U single point, 14 runs (14 atoms, spin-polarised): from 7 s (16 k-points, light settings) to 26 s (5×5×5 k-mesh) on 4 vCPUs (AMD EPYC), summing to 3.6 min.", "PBEsol+U search for the lowest filling of the orbitals, 2 runs (14 atoms, 2×2×2 k-mesh, spin-polarised, light settings): 9 to 15 s each on 4 vCPUs (AMD EPYC).", "PBEsol+U relaxation (14 atoms, 4×4×4 k-mesh, spin-polarised, 5 steps): 15 s on 16 vCPUs (AMD EPYC).", "PBEsol+U single point with band energies, 3 runs (14 atoms, 5×5×5 k-mesh, spin-polarised): from 16 s (bands at 34 k-points) to 17 s (bands at 61 k-points) on 16 vCPUs (AMD EPYC), summing to 49 s.", "PBEsol+U DFPT permittivity and Born charges with their ground state (14 atoms, 4×4×4 k-mesh, further k-points of its own for the field's response, spin-polarised): 1.7 min on 16 vCPUs (AMD EPYC).", "phono3py and FourPhonon, phonon Boltzmann transport with three-phonon scattering and randomly sampled four-phonon processes, after a fit of force constants to given forces (14 atoms, 729 three-phonon q-points): 5.5 min on 16 vCPUs (AMD EPYC).", "Together these used 22 vCPU-hours."]}}